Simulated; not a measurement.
{"formula": "Ni2CoSe4", "space_group": "P-1", "property": "orbital make-up of the electronic states", "method": {"name": "r²SCAN, with Löwdin's projections of the states", "program": "our DFT code", "known_error": "In our tests on 61 crystals, our DFT code and VASP agreed within 0.05 eV on a centre and 1 point on a share nine times in ten, but another choice of orbitals often changes a share by 10 to 60% of itself, and typically moves a centre by 0.1 eV, or by 0.3 for an early metal's d and 0.7 for a metal's p."}, "notes": ["Our DFT code projects the states on free atoms' orbitals, made orthogonal by Löwdin's method, and our own script averages over energy, so counts and shares are approximate.", "A shell's centre is the mean energy of the middle 80% of its filled states, over all its element's atoms, and its marks are the means around their 10% and 90% points. Its count includes its share of the bonds, so a formally empty shell has one too.", "Energies are from the Fermi level, and states are counted down to −12 eV, or −17 for Se 4p. A shell may have gaps between its marks, so its centre is a mean and needn't be a level. Weight in a distant band can pull a mark far out, and the centre too.", "Densities of states are of both spins, and are converged to about 5%, except beside narrow peaks and in dips. Those at the Fermi level are averaged over about 0.1 eV, so beside a steep edge they take in its tail.", "The rest of the states lies in shells that aren't named, such as most elements' outer s, or in no orbital, as between the atoms. Most metals' empty p shells aren't projected on, so their neighbours' counts and shares take in part of that weight.", "These states are calculated without spin–orbit coupling, which would split Se 4p.", "The remaining notes are on the crystal's structure and ground state.", "Without a U, r²SCAN can turn an insulating sulfide or selenide with moments into a metal, as r²SCAN did GaV₄S₈ in our tests, though most such metals had no gap in HSE06 either."], "caution": "The crystal's structure or ground state is in some doubt; see the notes after the results.", "structure": {"cell": {"a": 3.742, "b": 5.988, "c": 6.029, "alpha": 64.01, "beta": 86.16, "gamma": 76.96}, "sites": [["Ni", "2i", 0.3552, 0.449, 0.3089], ["Co", "1a", 0, 0, 0], ["Se", "2i", 0.0904, 0.7594, 0.4455], ["Se", "2i", 0.4142, 0.2451, 0.0397]], "relaxed_in": "r²SCAN", "starting_structure": "a calculated one from the Alexandria database"}, "values": {"filled_shells": {"Ni 3d": {"electrons_per_atom": 8.7, "centre_eV": -2.38, "lower_mark_eV": -4.4, "upper_mark_eV": -1.0}, "Co 3d": {"electrons_per_atom": 7.8, "centre_eV": -1.94, "lower_mark_eV": -4.2, "upper_mark_eV": -0.8}, "Se 4p": {"electrons_per_atom": 4.4, "centre_eV": -4.16, "lower_mark_eV": -6.5, "upper_mark_eV": -1.2}}, "states_at_the_fermi_level_per_eV_per_atom": 0.4, "mean_states_per_eV_per_atom_in_ranges_from_the_fermi_level": {"−1.5 to 0 eV": 0.83, "−0.3 to 0 eV": 0.46, "0 to 0.3 eV": 0.54, "0 to 1.5 eV": 0.6}, "shares_at_the_fermi_level_percent": {"Se 4p": 39, "Ni 3d": 36, "Co 3d": 19, "the rest": 6}, "states_at_the_fermi_level_per_eV_per_atom_of_its_element": {"Ni 3d": 0.5, "Co 3d": 0.53, "Se 4p": 0.27}}, "ground_state": {"method": "r²SCAN", "program": "our DFT code", "energy_above_hull_meV_per_atom": 70, "magnetic_order": "antiferromagnetic"}, "notes_on_the_results": {"notes": ["Within 1.5 eV of the Fermi level the density of states, per eV and atom and averaged over about 0.1 eV, is highest (1.56) at the lower end of that range. Within 1.5 eV of the Fermi level it is lowest (0.39) at −0.05 eV.", "The remaining notes are on the crystal's structure and ground state.", "The crystal lies 70 meV per atom above another structure of this formula, one built by analogy with a form of Ni₂CoS₄, in space group Imma.", "DFT often gives a metal weak moments that the real one lacks, so this one's may not be real."]}, "run_times": {"this_property": ["Our DFT code, r²SCAN single point with density of states (14 atoms, 245 k-points, 1,404-point k-mesh for the density of states, spin-polarised): 4.3 min on 16 vCPUs (Intel Xeon)."]}}